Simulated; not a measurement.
{"formula": "CsK2LiBr4", "space_group": "Cmcm", "property": "effective masses", "method": {"name": "r²SCAN+rVV10 without spin–orbit coupling or phonons, as the bare bands' conductivity masses, averaged over each edge's carriers at 300 K", "program": "The DFT code and BoltzTraP2 26.3.1", "known_error": "We have no test on bands as narrow as its holes', whose masses depend strongly on the functional, and whose real carriers often hop as small polarons, while in our tests the electrons' masses of 12 semiconductors were 8% off HSE06's."}, "notes": ["A carrier's mass is the harmonic mean over directions.", "The distance to the next band is the least at one k-point, among the states within 0.1 eV of the edge.", "Values are capped at 50 mₑ. A heavier mass is only rough, and the interpolation's noise can make it far too light.", "The remaining notes are on the crystal's structure and ground state.", "The gap of a halide in r²SCAN+rVV10 is typically 25 to 35% too narrow, by our tests."], "values": {"electron_mass_mₑ": 0.4, "electron_masses_by_direction_mₑ": {"along a": 0.39, "along c": 0.4, "along b": 0.4}, "electron_density_of_states_mass_mₑ": 0.39, "effective_density_of_conduction_states_at_300_K_per_cm3": 6.1e+18, "conduction_bottom_at": "Γ", "distance_to_the_next_conduction_band_eV": 0.64, "hole_mass_mₑ": 4.6, "hole_masses_by_direction_mₑ": {"along a": 1.7, "along b": 21, "along c": "over 50"}, "hole_density_of_states_mass_mₑ": 7.3, "effective_density_of_valence_states_at_300_K_per_cm3": 4.9e+20, "valence_top_at": "Γ", "distance_to_the_next_valence_band_eV": 0.0}, "structure": {"cell": {"a": 4.541, "b": 15.646, "c": 15.768}, "sites": [["Cs", "4c", 0, 0.1025, 0.25], ["K", "8f", 0, 0.3664, 0.0495], ["Li", "4c", 0, 0.8327, 0.25], ["Br", "4a", 0, 0, 0], ["Br", "4c", 0, 0.4178, 0.25], ["Br", "8f", 0, 0.2638, 0.6252]], "relaxed_in": "r²SCAN+rVV10", "starting_structure": "a calculated one from the Alexandria database"}, "ground_state": {"method": "r²SCAN+rVV10", "program": "dft", "energy_above_hull_meV_per_atom": 15, "magnetic_order": "none"}, "notes_on_the_results": {"notes": ["Holes, whose edge lies at Γ: 1.71 mₑ along a, 21.4 along b and 71 along c, with a harmonic mean of 4.65. Their density-of-states mass, with all bands and valleys, is 7.29 mₑ. At the edge's own wavevector, the next band lies 0.01 eV lower. Among the states within 0.1 eV of the edge, that vertical distance falls to zero."]}, "run_times": {"this_property": ["r²SCAN+rVV10 single point with band energies, 6 runs (16 atoms, 20 k-points): from 11 s (bands at 28 k-points) to 25 s (bands at 93 k-points) on 16 vCPUs, summing to 1.8 min.", "BoltzTraP2, band interpolation and Boltzmann transport (16 atoms, 14 bands, 339 irreducible k-points): 10 s on 4 vCPUs (AMD EPYC).", "Together these used 29 vCPU-minutes."]}}